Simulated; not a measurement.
{"formula": "Zr6C5O", "space_group": "C2/m", "property": "plasma frequency and Fermi velocity", "method": {"name": "r²SCAN", "program": "The DFT code and BoltzTraP2 26.3.1", "known_error": "In our tests on 28 metals, its plasma frequencies missed the measured ones by 13% in the median and were mostly too high, most of all in the magnets Fe and FeSn, at 1.7 and 2.6 times the measured."}, "notes": ["BoltzTraP2 interpolated the bands from 433 irreducible k-points. The sums over the Fermi surface are at 300 K, without spin–orbit coupling. The plasma frequency is Drude's, unscreened. All electrons are taken to have one mean free path λ, which isn't calculated. Correlations that make electrons heavier are left out."], "values": {"plasma_frequency_eV": 4.7, "rms_fermi_velocity_1e5_m_per_s": 7.2, "resistivity_times_mean_free_path_1e-16_ohm_m2": 16.4, "lowest_plasma_frequency_eV": 4.48, "highest_plasma_frequency_eV": 4.83, "resistivity_times_mean_free_path_along_best_axis_1e-16_ohm_m2": 15.6, "resistivity_times_mean_free_path_along_worst_axis_1e-16_ohm_m2": 18.1}, "structure": {"cell": {"a": 5.75, "b": 9.955, "c": 5.75, "beta": 109.55}, "sites": [["Zr", "4i", 0.2447, 0, 0.7567], ["Zr", "8j", 0.2457, 0.1701, 0.2474], ["C", "2a", 0, 0, 0], ["C", "4g", 0, 0.3326, 0], ["C", "4h", 0, 0.1672, 0.5], ["O", "2d", 0, 0.5, 0.5]], "relaxed_in": "r²SCAN", "starting_structure": "a calculated one from the Alexandria database"}, "ground_state": {"method": "r²SCAN", "program": "dft", "energy_above_hull_meV_per_atom": 0, "magnetic_order": "none"}, "notes_on_the_results": {"notes": ["The plasma frequency is 4.83 eV at 32° from a, 4.77 along b and 4.48 at 32° from the normal to the ab plane, with a root mean square of 4.70.", "The resistivity times λ is 15.6 × 10⁻¹⁶ Ω m² at 29° from a, 15.7 along b and 18.1 at 29° from the normal to the ab plane, with a harmonic mean of 16.4."]}, "run_times": {"this_property": ["r²SCAN single point with band energies, 3 runs (12 atoms, 288 k-points): from 8 s (bands at 150 k-points) to 14 s (bands at 433 k-points) on 16 vCPUs (AMD EPYC), summing to 34 s.", "BoltzTraP2, band interpolation and Boltzmann transport, 2 runs (12 atoms, 3 bands): 6 s (150 irreducible k-points) and 6 s (433 irreducible k-points) on 4 vCPUs (AMD EPYC).", "Together these used 9.9 vCPU-minutes."]}}